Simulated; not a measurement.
{"series": "Ions by the loss of NMe2 from Zr(NH2)₄₋ₙ(NMe2)ₙ, in the gas", "what_changes": "the number of NH2 ligands that NMe2 replaces, n", "about": "These values are gathered from the members' own records, and the series may have further members that aren't given here. A pair of members is compared in the methods that have both. The methods disagree on it if two put it in opposite orders, each by more than any stated margin, and it's otherwise too close to tell if one is within that margin. Signs are counted likewise. A percentage is null where the mean size is within the margin. Agreement between methods doesn't show that they're right.", "quantities": [{"quantity": "the threshold at 0 K of dissociative attachment, with the electron on what is lost, in eV", "methods_and_checks": ["A threshold is the least energy that an electron has to bring for the parts at rest, with no barrier or resonance calculated, and a negative one means that the step gives out energy. Single points in PySCF, in a triple-zeta basis with diffuse functions (quadruple zeta for CCSD(T)), on ωB97X-D3(BJ) structures, with a shared spin–orbit shift and, unless the value is vertical, zero-point energy. A member may never have been made. Each ion has the lowest form that any start reached. Other isomers weren't searched for, and may lie lower. Thresholds of attachment aren't checked against measurements."], "members": [{"member": "e⁻ + Zr(NH2)3(NMe2) → Zr(NH2)3 + NMe2⁻", "ωB97M-V": 3.26, "PBE0-D3(BJ)": 3.18, "r²SCAN-D4": 3.08, "B2GP-PLYP-D3(BJ)": 3.37, "CCSD(T)": 3.31}, {"member": "e⁻ + Zr(NH2)2(NMe2)2 → Zr(NH2)2(NMe2) + NMe2⁻", "ωB97M-V": 3.26, "PBE0-D3(BJ)": 3.16, "r²SCAN-D4": 3.06, "B2GP-PLYP-D3(BJ)": 3.35}, {"member": "e⁻ + Zr(NMe2)4 → Zr(NMe2)3 + NMe2⁻", "ωB97M-V": 3.32, "PBE0-D3(BJ)": 3.24, "r²SCAN-D4": 3.11, "B2GP-PLYP-D3(BJ)": 3.41}], "agreement": {"margin": 0.05, "all methods": {"on_each_member's_sign": {"agree": 3, "disagree": 0}, "on_each_pair's_order": {"agree": 0, "disagree": 0, "too_close_to_tell": 3}}, "PBE0-D3(BJ) against ωB97M-V": {"on_each_member's_sign": {"agree": 3, "disagree": 0}, "on_each_pair's_order": {"agree": 2, "disagree": 0, "too_close_to_tell": 1}, "mean_difference": -0.0867, "mean_absolute_difference_as_percent_of_the_mean_size": 2.6, "mean_absolute_difference_in_changes_between_members_as_percent_of_their_mean_size": null}, "r²SCAN-D4 against ωB97M-V": {"on_each_member's_sign": {"agree": 3, "disagree": 0}, "on_each_pair's_order": {"agree": 0, "disagree": 0, "too_close_to_tell": 3}, "mean_difference": -0.197, "mean_absolute_difference_as_percent_of_the_mean_size": 6.0, "mean_absolute_difference_in_changes_between_members_as_percent_of_their_mean_size": null}, "B2GP-PLYP-D3(BJ) against ωB97M-V": {"on_each_member's_sign": {"agree": 3, "disagree": 0}, "on_each_pair's_order": {"agree": 1, "disagree": 0, "too_close_to_tell": 2}, "mean_difference": 0.0967, "mean_absolute_difference_as_percent_of_the_mean_size": 2.9, "mean_absolute_difference_in_changes_between_members_as_percent_of_their_mean_size": null}}}, {"quantity": "the threshold at 0 K of dissociative ionisation, in eV", "methods_and_checks": ["A threshold is the least energy that an electron has to bring for the parts at rest, with no barrier or resonance calculated, and a negative one means that the step gives out energy. Single points in PySCF, in a triple-zeta basis with diffuse functions (quadruple zeta for CCSD(T)), on ωB97X-D3(BJ) structures, with a shared spin–orbit shift and, unless the value is vertical, zero-point energy. A member may never have been made. Each ion has the lowest form that any start reached. Other isomers weren't searched for, and may lie lower. The check that follows covers only the members that are marked as within it. On 16 measured thresholds of dissociative ionisation (of halomethanes, three hydrides and three carbonyls), ωB97M-V is off by a mean of 0.25 eV (2.1%), which passes the limit of 3% that was set beforehand, as do its trends."], "members": [{"member": "e⁻ + Zr(NH2)3(NMe2) → Zr(NH2)3⁺ + NMe2 + 2 e⁻", "ωB97M-V": 9.45, "PBE0-D3(BJ)": 9.3, "r²SCAN-D4": 9.22, "B2GP-PLYP-D3(BJ)": 9.57, "CCSD(T)": 9.64}, {"member": "e⁻ + Zr(NH2)2(NMe2)2 → Zr(NH2)2(NMe2)⁺ + NMe2 + 2 e⁻", "ωB97M-V": 9.23, "PBE0-D3(BJ)": 9.06, "r²SCAN-D4": 8.99, "B2GP-PLYP-D3(BJ)": 9.3}, {"member": "e⁻ + Zr(NMe2)4 → Zr(NMe2)3⁺ + NMe2 + 2 e⁻", "ωB97M-V": 8.96, "PBE0-D3(BJ)": 8.78, "r²SCAN-D4": 8.66, "B2GP-PLYP-D3(BJ)": 8.94}], "agreement": {"margin": 0.05, "all methods": {"on_each_member's_sign": {"agree": 3, "disagree": 0}, "on_each_pair's_order": {"agree": 3, "disagree": 0}}, "PBE0-D3(BJ) against ωB97M-V": {"on_each_member's_sign": {"agree": 3, "disagree": 0}, "on_each_pair's_order": {"agree": 3, "disagree": 0}, "mean_difference": -0.167, "mean_absolute_difference_as_percent_of_the_mean_size": 1.8, "mean_absolute_difference_in_changes_between_members_as_percent_of_their_mean_size": 6.1}, "r²SCAN-D4 against ωB97M-V": {"on_each_member's_sign": {"agree": 3, "disagree": 0}, "on_each_pair's_order": {"agree": 3, "disagree": 0}, "mean_difference": -0.257, "mean_absolute_difference_as_percent_of_the_mean_size": 2.8, "mean_absolute_difference_in_changes_between_members_as_percent_of_their_mean_size": 14.3}, "B2GP-PLYP-D3(BJ) against ωB97M-V": {"on_each_member's_sign": {"agree": 3, "disagree": 0}, "on_each_pair's_order": {"agree": 3, "disagree": 0}, "mean_difference": 0.0567, "mean_absolute_difference_as_percent_of_the_mean_size": 0.8, "mean_absolute_difference_in_changes_between_members_as_percent_of_their_mean_size": 28.6}}}, {"quantity": "the threshold at 0 K of dissociative attachment, with the electron on what remains, in eV", "methods_and_checks": ["A threshold is the least energy that an electron has to bring for the parts at rest, with no barrier or resonance calculated, and a negative one means that the step gives out energy. Single points in PySCF, in a triple-zeta basis with diffuse functions (quadruple zeta for CCSD(T)), on ωB97X-D3(BJ) structures, with a shared spin–orbit shift and, unless the value is vertical, zero-point energy. A member may never have been made. Each ion has the lowest form that any start reached. Other isomers weren't searched for, and may lie lower. Thresholds of attachment aren't checked against measurements."], "members": [{"member": "e⁻ + Zr(NH2)3(NMe2) → Zr(NH2)3⁻ + NMe2", "ωB97M-V": 3.64, "PBE0-D3(BJ)": 3.55, "r²SCAN-D4": 3.49, "B2GP-PLYP-D3(BJ)": 3.63, "CCSD(T)": 3.52}, {"member": "e⁻ + Zr(NH2)2(NMe2)2 → Zr(NH2)2(NMe2)⁻ + NMe2", "ωB97M-V": 3.63, "PBE0-D3(BJ)": 3.53, "r²SCAN-D4": 3.45, "B2GP-PLYP-D3(BJ)": 3.62}, {"member": "e⁻ + Zr(NMe2)4 → Zr(NMe2)3⁻ + NMe2", "ωB97M-V": 3.71, "PBE0-D3(BJ)": 3.56, "r²SCAN-D4": 3.45, "B2GP-PLYP-D3(BJ)": 3.67}], "agreement": {"margin": 0.05, "all methods": {"on_each_member's_sign": {"agree": 3, "disagree": 0}, "on_each_pair's_order": {"agree": 0, "disagree": 0, "too_close_to_tell": 3}}, "PBE0-D3(BJ) against ωB97M-V": {"on_each_member's_sign": {"agree": 3, "disagree": 0}, "on_each_pair's_order": {"agree": 0, "disagree": 0, "too_close_to_tell": 3}, "mean_difference": -0.113, "mean_absolute_difference_as_percent_of_the_mean_size": 3.1, "mean_absolute_difference_in_changes_between_members_as_percent_of_their_mean_size": 75.0}, "r²SCAN-D4 against ωB97M-V": {"on_each_member's_sign": {"agree": 3, "disagree": 0}, "on_each_pair's_order": {"agree": 0, "disagree": 0, "too_close_to_tell": 3}, "mean_difference": -0.197, "mean_absolute_difference_as_percent_of_the_mean_size": 5.4, "mean_absolute_difference_in_changes_between_members_as_percent_of_their_mean_size": 137.5}, "B2GP-PLYP-D3(BJ) against ωB97M-V": {"on_each_member's_sign": {"agree": 3, "disagree": 0}, "on_each_pair's_order": {"agree": 0, "disagree": 0, "too_close_to_tell": 3}, "mean_difference": -0.02, "mean_absolute_difference_as_percent_of_the_mean_size": 0.5, "mean_absolute_difference_in_changes_between_members_as_percent_of_their_mean_size": 37.5}}}]}